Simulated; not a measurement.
{"property": "XPS core-level shifts at a defect", "host": "zinc-blende GaAs", "formula": "GaAs", "space_group": "F-43m", "defect": "Cu on a site of Ga next to O on a site of As", "symbol": "Cu_Ga–O_As(-1)", "charge": -1, "series": ["Core-level shifts of Cu in zinc-blende GaAs", "Core-level shifts of O in zinc-blende GaAs", "Core-level shifts of the host's atoms around a guest on a site of Ga next to O on a site of As in zinc-blende GaAs"], "method": "Every value is calculated by DFT, and not measured, in the plane-wave PAW program VASP 6.6.1. The cell has 216 sites, on a lattice from r²SCAN in our DFT code, with one mean-value k-point, a cutoff of 410 eV, a finer grid for the density than usual and the PAW files As_GW, Cu, Ga_GW and O. The start is the lowest state of this charge in an earlier search of many sites, shapes and spins, in r²SCAN and HSE06. Its relaxation is in the meta-GGA r²SCAN, as a closed shell. That state's bonds, charges and core levels are used to choose at most three atoms, within 5.5 Å of the defect. On that structure, r²SCAN, the screened hybrid HSE06 and the GGA PBEsol give each one's binding energy as the difference of two total energies (ΔSCF), without and with a whole core hole. Its electron leaves the cell, the valence electrons relax, and the atoms and the other core electrons are held. The hole has no spin, and there is no spin–orbit coupling. Such an energy holds a constant of the PAW file, so only its shift is given, from a reference in the same supercell. Our own code aligns each cell with the perfect one by its far atoms' core levels, and takes out the potential of a charged defect's images, as Kumagai and Oba's point charges (Phys. Rev. B 89, 195205) in the crystal's calculated static permittivity. Bader charges are from critic2, with the smooth valence density summed in the whole density's basins, so they can differ from all-electron ones. The warm-ups start from neutral atoms' density, which in a charged cell draws a harmless warning from VASP's mixer (BRMIX).", "definitions": "A positive shift is to a higher binding energy. It's that between two peaks of one sample, with one Fermi level, in the limit of few defects. A defect that moves the Fermi level also moves all the peaks together, which isn't counted. A charged defect's own potential is counted, with no screening by free carriers or by a nearby defect of the other sign. The initial-state part is from the Kohn–Sham core level in the ground state, and the screening part is the rest, which is negative where the electrons screen the hole better than at the reference. The final state is the one that an SCF with a closed shell reached, and there are no satellites, widths or intensities. Few atoms lie beside a dilute defect, so a shift doesn't show that its peak could be seen. A small v is a vacancy.", "lab_check": "This method missed its lab check, whose mark was a mean miss of 25%. On 36 shifts of a host's atom with one or two known bonds changed, r²SCAN's mean miss was 0.63 eV, or 56% of the measured shifts' mean size (59% in HSE06 and 52% in PBEsol). Of the 34 that were measured at 0.3 eV or more, it gave 33 the right sign and 1 almost no shift, but it gave the smaller shift of Si–H in silicon the wrong sign. All are lines of O, C, Si, Ge or As, so no metal's line was checked, and none was measured at a lone defect in a bulk crystal. They are of the same bond at a surface, at an interface or in a film, where its strain, screening and charge differ. Our shift was too large in 13 of the 14 where our defect was charged (mostly O–H), and too small in 15 of the 22 where it was neutral. On 6 shifts between two forms of a guest, mostly in heavily doped or implanted samples, r²SCAN's mean miss was 2.55 eV (89%), with every sign right. Most of that miss is from two shifts in SiO₂ between forms of opposite charge, which it made about 2.5 times too large.", "known_error": "In our tests in r²SCAN, a cell about twice as large moved 35 shifts at 16 charged defects by a mean 0.02 eV (1.5% of their mean size) and at most 0.08, and 12 shifts at 6 neutral ones by a mean 0.04 eV (6%) and at most 0.15, at a deep defect in silicon. A cutoff of 600 eV with harder PAW files for the light elements moved 20 shifts by a mean 0.01 eV (0.7%). Like atoms' core levels in the perfect cells differ by up to 0.04 eV, and mostly by under 0.01, so a shift of under 0.1 eV means little. Searching 61 defects again, with three times the random moves, found a lower state at 7 of their 183 stable charges (4%).", "notes": ["With one k-point, atoms that should be alike beside a deep defect in silicon can differ in their places and shifts, and the most shifted of them is the one given. This host's narrow gap probably gives it the same error.", "This PAW file for As freezes the shallow 3d shell that holds the hole, which can put its shifts off, above all beside O or F. "], "lines": [{"line": "Cu 2p", "atom": "Cu1", "which": "the defect's own Cu", "neighbours_in_r²SCAN": "3 As at 2.30 Å", "Bader_charge_in_r²SCAN_e": 0.18, "against": "the line of Cu_Ga(-2) in the same crystal", "shift_eV": {"r²SCAN": 0.4, "HSE06": 0.45, "PBEsol": 0.32}, "agreement_between_methods": "The three methods agree on the sign. They span 0.13 eV, or 33% of their mean size.", "parts_in_r²SCAN_eV": {"initial_state": 0.08, "screening": 0.32}, "alignment_and_images_included_in_r²SCAN_eV": 0.14, "reference_sites_in_r²SCAN": [{"neighbours": "4 As at 2.35 to 2.36 Å", "Bader_charge_e": 0.18}]}, {"line": "O 1s", "atom": "O2", "which": "the defect's own O", "neighbours_in_r²SCAN": "3 Ga at 2.01 Å", "Bader_charge_in_r²SCAN_e": -1.16, "against": "the line of O_As(+1) in the same crystal", "note": "With the hole in the reference the far atoms feel only part of the charge that they do of a hole in the perfect crystal (73% in PBEsol). So some charge may have fallen towards that hole, or another final state may lie close by, and this shift is less sure.", "shift_eV": {"r²SCAN": -0.42, "HSE06": -0.42, "PBEsol": -0.4}, "agreement_between_methods": "The three methods agree on the sign. They span 0.02 eV, or 5% of their mean size.", "parts_in_r²SCAN_eV": {"initial_state": -0.48, "screening": 0.06}, "alignment_and_images_included_in_r²SCAN_eV": -0.35, "reference_sites_in_r²SCAN": [{"neighbours": "3 Ga at 2.02 Å", "Bader_charge_e": -1.17}]}, {"line": "As 3d", "atom": "As8", "which": "the As whose bonds the defect changes most, or one of several such, which is on or near a site of its own, 2.3 Å from the nearest part of the defect", "neighbours_in_r²SCAN": "1 Cu at 2.30 Å and 3 Ga at 2.41 to 2.43 Å", "Bader_charge_in_r²SCAN_e": -0.61, "against": "the line of As in the perfect crystal", "shift_eV": {"r²SCAN": -0.7, "HSE06": -0.74, "PBEsol": -0.64}, "agreement_between_methods": "The three methods agree on the sign. They span 0.10 eV, or 14% of their mean size.", "parts_in_r²SCAN_eV": {"initial_state": -0.72, "screening": 0.02}, "alignment_and_images_included_in_r²SCAN_eV": -0.21, "reference_sites_in_r²SCAN": [{"neighbours": "4 Ga at 2.45 Å", "Bader_charge_e": -0.67}]}], "structure_in_r²SCAN": {"shape": "One Cu lies 0.39 Å from a 4-fold site of Ga, with 3 As at 2.30 Å. One O lies 0.55 Å from a 4-fold site of As, with 3 Ga at 2.01 Å. Those two atoms are 3.40 Å apart.", "largest_force_eV_per_Å": 0.02, "triplet_above_the_closed_shell_at_this_structure_and_k_point_eV": 1.26, "nearest_and_most_shifted_atoms": {"columns": "atom, x, y and z (Å from the defect's middle), Bader charge (e), and initial-state shift (eV; As 3d, Cu 2p, Ga 2p and O 1s) from its own site in the perfect crystal, or for one of the defect's own atoms from its reference. The initial-state shifts of Ga are rough here, with the d shell frozen, which has moved them by up to 0.6 eV, or more than their size", "rows": ["Cu1 -0.982 -0.981 -0.982 +0.18 +0.08", "O2 0.982 0.981 0.982 -1.16 -0.48", "Ga3 1.949 -0.487 1.949 +0.92 +0.42", "Ga4 1.948 1.950 -0.487 +0.92 +0.42", "Ga5 -0.487 1.950 1.948 +0.92 +0.42", "As6 -2.144 -2.137 0.633 -0.61 -0.72", "As7 0.634 -2.137 -2.144 -0.61 -0.72", "As8 -2.142 0.635 -2.142 -0.61 -0.72", "As9 3.480 0.695 3.480 -0.68 -0.15", "As10 0.693 3.481 3.479 -0.67 -0.14", "As11 3.479 3.481 0.693 -0.67 -0.14", "Ga12 -3.568 -0.719 -3.568 +0.66 -0.36", "Ga13 -0.719 -3.567 -3.568 +0.66 -0.37", "Ga14 -3.569 -3.567 -0.719 +0.66 -0.37", "As15 3.390 -2.073 0.643 -0.67 -0.14", "As16 0.643 -2.073 3.390 -0.67 -0.14", "Ga17 -0.802 2.047 -3.565 +0.65 -0.40", "Ga18 -3.565 2.047 -0.802 +0.65 -0.40"]}, "references": {"Cu_Ga(-2)": "One Cu lies on a 4-fold site of Ga, with 4 As at 2.35 to 2.36 Å.", "O_As(+1)": "One O lies 0.49 Å from a 4-fold site of As, with 3 Ga at 2.02 Å."}, "primitive_cell_Å": ["2.8340 -2.8341 0.0000", "-2.8340 0.0000 -2.8340", "2.8340 2.8341 0.0000"], "supercell_matrix": [[3, 6, 3], [3, 0, 3], [3, 0, -3]], "nearest_image_Å": 17}, "run_times": ["r²SCAN relaxation in VASP, with core levels and a triplet's single point, 3 runs (216 atoms): 2,166 to 3,541 s each on 16 vCPUs (AMD EPYC, Intel Xeon).", "r²SCAN relaxation of the perfect cell in VASP, with core levels (216 atoms): 655 s on 16 vCPUs (AMD EPYC).", "r²SCAN single point in VASP, and its Bader charges in critic2, 4 runs (216 atoms): 820 to 1,359 s each on 16 vCPUs (AMD EPYC).", "r²SCAN single points without a core hole and with each, in VASP, from a semilocal warm-up, 4 runs (216 atoms): 981 to 3,092 s each on 16 vCPUs (AMD EPYC).", "HSE06 single point without a core hole, in VASP, from a semilocal warm-up, 4 runs (216 atoms): 1,531 to 3,657 s each on 16 vCPUs (AMD EPYC).", "HSE06 single point with a core hole, in VASP, from a semilocal warm-up, 6 runs (216 atoms): 1,321 to 3,345 s each on 16 vCPUs (AMD EPYC, Intel Xeon).", "PBEsol single points without a core hole and with each, in VASP, from a semilocal warm-up, 4 runs (216 atoms): 564 to 1,126 s each on 16 vCPUs (AMD EPYC, Intel Xeon).", "PBEsol single point without a core hole, in VASP, from a semilocal warm-up (216 atoms): 140 s on 16 vCPUs (Intel Xeon)."]}